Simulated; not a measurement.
{"formula": "CaAu2Cl8", "space_group": "C2/c", "property": "Mössbauer parameters", "of": {"nucleus": "197Au"}, "method": {"name": "r²SCAN+rVV10", "program": "dft", "known_error": "Those of linear gold(I) were 11 to 38% too small, and those of square-planar gold(III) up to 1.9 mm/s off, most of all where the measured one is near zero."}, "notes": ["Spin–orbit coupling is left out, which can move the gradients at and beside Au. In our tests it moved some heavy elements' by next to nothing, and Bi's in Bi₂Se₃ by over half.", "The remaining notes are on the crystal's structure and ground state.", "In our tests on compounds of Rh, Ir, Pd, Pt or Au with oxygen or a halogen, the gap in r²SCAN+rVV10 was typically 30 to 50% narrower than HSE06's, which may itself be too wide."], "caution": "The crystal's structure or ground state is in some doubt; see the notes after the results.", "structure": {"cell": {"a": 17.189, "b": 7.448, "c": 12.256, "beta": 130.76}, "sites": [["Ca", "4e", 0, 0.2269, 0.25], ["Au", "8f", 0.2489, 0.0871, 0.3638], ["Cl", "8f", 0.1, 0.1893, 0.1465], ["Cl", "8f", 0.1033, 0.48, 0.9209], ["Cl", "8f", 0.1568, -0.0063, 0.4324], ["Cl", "8f", 0.1575, 0.3094, 0.6945]], "relaxed_in": "r²SCAN+rVV10", "starting_structure": "a guess, made by putting other elements into another crystal's structure, and relaxing or resizing it with learned potentials"}, "values": {"sites": {"Au": {"isomer_shift_mm_per_s": null, "quadrupole_splitting_mm_per_s": 0.3, "Vzz_1e21_V_per_m2": 2.61, "asymmetry": 0.7, "Vzz_axis": "towards a neighbouring Cl"}}}, "ground_state": {"method": "r²SCAN+rVV10", "program": "dft", "energy_above_hull_meV_per_atom": 0, "magnetic_order": "none"}, "notes_on_the_results": {"notes": ["The parameters are for atoms at rest. Velocities are for the γ ray of 77.3 keV. The splitting has the sign of eQVzz, for the ground level's tabulated quadrupole moment Q of +547 mb (Stone, IAEA, INDC(NDS)-0833, 2021).", "At Au the isomer shift comes out as +0.40 mm/s.", "By Löwdin's projections in the DFT code, Au's d orbitals hold 9.24 electrons, and dxy + dx²−y² − (dxz + dyz)/2 − dz² is +0.30, with z along the axis of Vzz. These counts move charge from anions to cations, so they compare only between sites with like neighbours, and to about 0.03 electron. A positive imbalance makes Vzz more positive, but uneven p orbitals, which aren't counted, often outweigh it.", "The isomer shift is against a source in Pt, from the density at the nucleus by a straight line that is fitted to the measured shifts of 12 sites. It misses those by nearly a fifth of their range, so the shift isn't given as a value.", "The remaining notes are on the crystal's structure and ground state.", "Started from a learned potential's guess instead, DFT relaxes the crystal into another form, with space group C2/c and 25.87 Å³ per atom, which is 12 meV per atom lower, and which the energy above the hull doesn't count."]}, "run_times": {"this_property": ["r²SCAN+rVV10 single point with electric field gradients (22 atoms, 60 k-points): 78 s on 4 vCPUs (Intel Xeon).", "r²SCAN+rVV10 single point (22 atoms, 60 k-points): 28 s on 16 vCPUs (Intel Xeon).", "Together these used 13 vCPU-minutes."]}}